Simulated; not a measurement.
{"formula": "TbH2Br", "space_group": "R-3m", "property": "large polarons", "method": {"name": "r²SCAN+rVV10, by Fröhlich's model and Feynman's solution of it, from the band masses, the Born charges and the vibrations at Γ, with the response to a field in r²SCAN", "program": "our DFT code", "known_error": "In our tests on six simple semiconductors and halides, the electrons' coupling lay within 20% of the value that follows from measurements in five (listed by Devreese, arXiv:cond-mat/0004497) and was half of it in CuCl (whose measured phonon we took from memory), and holes, edges of d or f bands and compounds of Pb, Bi or Po weren't tested; none of those tests used our PAW files with 4f in the core."}, "notes": ["Spin–orbit coupling is left out. Where an edge is made of the levels of Br, other than s levels, it can change that carrier's mass severalfold, and the other values change with the mass.", "With 4f held in the core, the band edges are those of the other electrons, and the real crystal may have a 4f level between them.", "Masses are in electron masses, at the polar phonons' energy from each band edge, and α is the Fröhlich coupling. The model leaves out short-range forces, which can trap a carrier whatever its α.", "Here k is in the reciprocal vectors of the cell that is given.", "The remaining notes are on the crystal's structure and ground state.", "Tb is calculated as trivalent, with its 4f electrons held in the core, so their moment and levels are left out. Its PAW file is pslibrary's, regenerated with an added f projector that was set by agreement with VASP.", "The gap in r²SCAN+rVV10 is typically 20 to 30% too narrow, by our tests."], "caution": "Some of these results are doubtful; see the notes after them.", "values": {"electron_frohlich_coupling": 1.06, "electron_polaron_binding_meV": 87, "electron_polaron_mass_m_e": 0.83, "hole_frohlich_coupling": 0.722, "hole_polaron_binding_meV": 58, "hole_polaron_mass_m_e": 0.33, "mean_longitudinal_polar_phonon_meV": 81}, "structure": {"cell": {"a": 3.755, "c": 30.834}, "sites": [["Tb", "6c", 0, 0, 0.1146], ["H", "6c", 0, 0, 0.1867], ["H", "6c", 0, 0, 0.4544], ["Br", "6c", 0, 0, 0.2816]], "relaxed_in": "r²SCAN+rVV10", "starting_structure": "a calculated one from the Materials Project"}, "ground_state": {"method": "r²SCAN+rVV10", "program": "our DFT code", "energy_above_hull_meV_per_atom": 0, "magnetic_order_without_4f_moments": "none"}, "notes_on_the_results": {"notes": ["ε∞ is 5.07 and ε₀ is 9.78, and 1/ε∞ − 1/ε₀, as a mean over directions, is 0.0906. The longitudinal polar modes that screen most lie between 16 and 166 meV. One mean stands for them only roughly.", "Electrons, at a point near k = (0.1, 0.1, 0): the conductivity mass is 0.68, and α uses ⟨√m⟩² = 0.70. Summed over the polar modes, α is 1.06, and with a mean phonon of 81 meV the length √(ħ/2mω) is 8.2 Å. The polaron is bound by 87.0 meV, and its mass is 0.83. Another valley at a point near k = (0.31, 0.32, 1.43), 0.07 eV further from the gap, is left out.", "Holes, at Γ: the conductivity mass is 0.28, and α uses ⟨√m⟩² = 0.36. Summed over the polar modes, α is 0.72, and with a mean phonon of 79 meV the length √(ħ/2mω) is 11.6 Å. The polaron is bound by 57.8 meV, and its mass is 0.33. With the band's anisotropy, the coupling is taken to add to the polaron's mass as α = 1.04 would in a round band. By direction and band, the masses run from about 0.18 to 3.5 or more, so one mass stands for them only roughly. At 0.31 Å⁻¹ from this edge the band is still within 0.02 eV of it, where even the heaviest fitted mass would put it 0.10 eV away. So the band is flatter along that way than the model takes it to be, or has another valley there, and these carriers' values are rough."]}, "run_times": {"this_property": ["Our DFT code, r²SCAN+rVV10 finite-difference Γ-point phonons with their ground state (8 atoms, 144 k-points): 1.7 min on 16 vCPUs (Intel Xeon).", "Our DFT code, r²SCAN DFPT permittivity and Born charges with their ground state (8 atoms, 144 k-points, 2,496-point k-mesh for the field's response in a reduced basis): 3.2 min on 16 vCPUs (AMD EPYC).", "Our DFT code, r²SCAN+rVV10 single point with band energies (8 atoms, 100 k-points, bands at 197 k-points): 6 s on 16 vCPUs (AMD EPYC).", "Our DFT code, r²SCAN+rVV10 single point with band energies, 4 runs (8 atoms, 100 k-points): from 4 s (bands at 1 k-point) to 7 s (bands at 56 k-points) on 4 vCPUs (AMD EPYC), summing to 21 s.", "Together these used 82 vCPU-minutes."]}}